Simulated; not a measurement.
{"formula": "TmIr3B2", "space_group": "P6/mmm", "property": "electric field gradients and quadrupole couplings", "method": {"name": "r²SCAN", "program": "our DFT code", "known_error": "These runs use's own PAW data, which differ from the ground state's."}, "notes": ["The gradients are for atoms at rest. Vzz is the tensor's principal value of largest size. A coupling is the size of eQVzz/h, for the isotope's tabulated quadrupole moment Q (Stone, IAEA, INDC(NDS)-0833, 2021).", "Spin–orbit coupling is left out, which can move the gradients at and beside Ir. In our tests it moved some heavy elements' by next to nothing, and Bi's in Bi₂Se₃ by over half.", "In our tests on five metals of lanthanides with 4f in the core, each relaxed in both codes, our DFT code's and VASP's gradients at atoms other than the lanthanide and Pt differed by up to a quarter, and small ones and their asymmetries by more.", "Any hyperfine field from the 4f moments of Tm is left out.", "The remaining notes are on the crystal's structure and ground state.", "Tm is calculated as trivalent, with its 4f electrons held in the core, so their moment and levels are left out. Its PAW file is pslibrary's, regenerated with an added f projector that was set by agreement with VASP.", "The ground state's values with spin–orbit coupling are our DFT code's without it, plus the changes that VASP finds in r²SCAN, since our DFT code can't add it with our PAW files that hold 4f electrons in the core."], "caution": "Some of these results are doubtful; see the notes after them.", "values": {"sites": {"Tm": {"Vzz_1e21_V_per_m2": null}, "Ir": {"Vzz_1e21_V_per_m2": 17.2, "asymmetry": 0.51, "Vzz_axis": "along c", "isotope": "191Ir", "quadrupole_coupling_size_MHz": 340, "highest_NQR_line_MHz": 177}, "B": {"Vzz_1e21_V_per_m2": -0.34, "asymmetry": 0.0, "isotope": "11B", "quadrupole_coupling_size_MHz": 0.334, "highest_NQR_line_MHz": 0.167}}}, "structure": {"cell": {"a": 5.42, "c": 3.112}, "sites": [["Tm", "1a", 0, 0, 0], ["Ir", "3g", 0.5, 0, 0.5], ["B", "2c", "1/3", "2/3", 0]], "relaxed_in": "r²SCAN", "starting_structure": "a calculated one from the Materials Project"}, "ground_state": {"method": "r²SCAN", "program": "our DFT code", "energy_above_hull_meV_per_atom": 5, "magnetic_order_without_4f_moments": "none"}, "notes_on_the_results": {"notes": ["In 10²¹ V/m², Vzz comes out as +14.1 (asymmetry 0.00) at Tm. That isn't given as a value, since the 4f electrons are frozen as a round shell, which leaves out their own gradient.", "By Löwdin's projections in our DFT code, Ir's d orbitals hold 7.86 electrons, and dxy + dx²−y² − (dxz + dyz)/2 − dz² is +0.07, with z along the axis of Vzz. These counts move charge from anions to cations, so they compare only between sites with like neighbours, and to about 0.03 electron. A positive imbalance makes Vzz more positive, but uneven p orbitals, which aren't counted, often outweigh it.", "The gradient at Ir is less sure than the known error says.", "At B, a coarser mesh of k-points may change the gradient by up to a quarter, or by 0.04 × 10²¹ V/m² where it is small."]}, "run_times": {"this_property": ["Our DFT code, r²SCAN single point with electric field gradients (6 atoms, 5,850 k-points): 60 s on 4 vCPUs (Intel Xeon).", "Our DFT code, r²SCAN single point with electric field gradients on a coarser k-mesh as a check (6 atoms, 2,880 k-points): 10 s on 4 vCPUs (Intel Xeon).", "Our DFT code, r²SCAN single point (6 atoms, 1,296 k-points): 9 s on 4 vCPUs (AMD EPYC).", "Together these used 5.3 vCPU-minutes."]}}